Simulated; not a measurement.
{"formula": "AgAlGeSe4", "space_group": "I-4", "property": "lattice thermal conductivity", "of": {"temperature_K": 600}, "method": {"name": "the phonons' Boltzmann equation with three-phonon, four-phonon and isotope scattering, and wave-like tunnelling between branches, on forces from r²SCAN+rVV10", "program": "The DFT code, phono3py 4.13 and FourPhonon 1.3, with our own scripts for the force constants", "known_error": "In our test of r²SCAN near 300 K on 7 crystals with such strongly damped phonons, it was typically a factor of 1.4 from the measured value, and mostly too low."}, "notes": ["The crystal is taken as perfectly ordered, and any mixing of its elements on one kind of site, as in a solid solution, would usually lower the conductivity, and greatly if their masses differ widely.", "The conductivity is a mean over directions, for the perfect lattice as it is at 0 K, whether or not that survives to this temperature.", "The force constants were fitted to the forces in 206 randomly displaced supercells, with Born charges found by perturbation theory with r²SCAN.", "The strongest bonds set the cubic forces' share, which says little of a loosely held atom.", "The carriers' medians are weighted by the heat that each mode carries, and that of the free path needn't be the product of the other two. These medians follow whichever modes still carry the heat, so more scattering can raise them.", "Branches are counted from the lowest at each wavevector.", "The phonons' mesh has 1,694 wavevectors, and a listed mode's share of the heat is that of all its equivalent wavevectors together. The modes nearest Γ also stand for the longer waves that the mesh misses, so their shares, and those of the lowest frequencies, depend on the mesh. The four-phonon rates are sampled at random, so the lifetime and share of a mode that is scattered mostly that way can be far off.", "Tunnelling between branches is in the conductivity, and is left out of the shares of the heat and of the medians.", "Wavevectors q are in the reciprocal axes of the conventional cell.", "The remaining notes are on the crystal's structure and ground state.", "r²SCAN+rVV10 puts Cu's and Ag's filled d levels too high, so such a compound's gap is typically 0.6 to 1.1 eV too narrow, and can close."], "caution": "Some of these results are doubtful; see the notes after them.", "structure": {"cell": {"a": 5.898, "c": 10.236}, "sites": [["Ag", "2a", 0, 0, 0], ["Al", "2b", 0, 0, 0.5], ["Ge", "2c", 0, 0.5, 0.25], ["Se", "8g", 0.2313, 0.2355, 0.3632]], "relaxed_in": "r²SCAN+rVV10", "starting_structure": "a calculated one from the Alexandria database"}, "values": {"conductivity_W_per_m_K": 0.89, "conductivity_by_axis_W_per_m_K": {"a": 0.87, "b": 0.87, "c": 0.92}, "isotopically_pure_conductivity_W_per_m_K": 0.89, "conductivity_in_100_nm_grains_W_per_m_K": 0.67, "conductivity_by_axis_within_one_100_nm_grain_W_per_m_K": {"a": 0.64, "b": 0.64, "c": 0.72}, "frequency_below_which_heat_is_carried_in_100_nm_grains_cm-1": {"50%": 30, "90%": 85}, "percent_of_heat_by_the_lowest_three_branches_in_100_nm_grains": 75, "lattice_thermal_diffusivity_mm2_per_s": 0.55, "isochoric_heat_capacity_MJ_per_m3_K": 1.6, "heat_carriers": {"median_free_path_nm": 24, "median_speed_km_per_s": 1.7, "median_lifetime_ps": 13, "percent_of_heat_capacity_that_carries_half_the_heat": 0.44}, "frequency_below_which_heat_is_carried_cm-1": {"50%": 24, "90%": 72}, "percent_of_heat_by_frequency_cm-1": {"0 to 20": 42, "20 to 40": 36, "40 to 60": 8, "60 to 80": 5, "80 to 100": 3, "100 to 120": 1, "over 120": 4}, "percent_of_heat_by_branch": {"1": 40, "2": 22, "3": 20, "4": 5, "5": 3, "6": 3, "7 to 21": 7}, "modes_that_carry_the_most_heat": [{"branch": 1, "at": "q = (1/11, 0, 0)", "equivalent_wavevectors": 4, "frequency_cm-1": 9, "speed_km_per_s": 1.8, "lifetime_ps": 120, "percent_of_heat": 5.7}, {"branch": 3, "at": "q = (1/11, 0, 0)", "equivalent_wavevectors": 4, "frequency_cm-1": 17, "speed_km_per_s": 3.2, "lifetime_ps": 28, "percent_of_heat": 4.2}, {"branch": 3, "at": "q = (0, 0, 1/7)", "equivalent_wavevectors": 2, "frequency_cm-1": 15, "speed_km_per_s": 3.2, "lifetime_ps": 63, "percent_of_heat": 4.1}, {"branch": 1, "at": "q = (1/11, 0, 1/7)", "equivalent_wavevectors": 8, "frequency_cm-1": 9, "speed_km_per_s": 1.4, "lifetime_ps": 88, "percent_of_heat": 3.8}, {"branch": 1, "at": "q = (1/11, 1/11, 1/7)", "equivalent_wavevectors": 8, "frequency_cm-1": 13, "speed_km_per_s": 1.8, "lifetime_ps": 53, "percent_of_heat": 3.5}, {"branch": 2, "at": "q = (1/11, 0, 0)", "equivalent_wavevectors": 4, "frequency_cm-1": 11, "speed_km_per_s": 2.1, "lifetime_ps": 52, "percent_of_heat": 3.4}, {"branch": 2, "at": "q = (1/11, 0, 1/7)", "equivalent_wavevectors": 8, "frequency_cm-1": 15, "speed_km_per_s": 2.1, "lifetime_ps": 30, "percent_of_heat": 2.9}, {"branch": 3, "at": "q = (1/11, 0, 1/7)", "equivalent_wavevectors": 8, "frequency_cm-1": 25, "speed_km_per_s": 3.3, "lifetime_ps": 10, "percent_of_heat": 2.6}], "heat_capacity_weighted_anharmonic_linewidth_percent_of_frequency": 5.4, "cubic_forces_at_classical_thermal_displacements_percent_of_harmonic": 27, "four_phonon_percent_of_heat_carrying_phonons_scattering": 27, "tunnelling_percent_of_conductivity": 15}, "ground_state": {"method": "r²SCAN+rVV10", "program": "dft", "energy_above_hull_meV_per_atom": 3, "magnetic_order": "none"}, "notes_on_the_results": {"notes": ["The conductivity would be 36% higher without four-phonon scattering, and unchanged in the relaxation-time approximation.", "Our own correction for the longest sound waves, which phono3py's mesh samples poorly, gives 13% of the conductivity.", "The grains' walls are taken to scatter every phonon. The conductivity in grains includes 0.13 W/(m K) of tunnelling, which was calculated again with the walls' scattering added to the modes' widths. The values by axis within one grain include tunnelling.", "Tunnelling isn't calculated again for the mean values without four-phonon scattering and with one isotope of each element, but is held at 0.13 W/(m K).", "By the fitted force constants, the lowest optical mode at Γ is 47 cm⁻¹, with 49% of its kinetic energy on Se and 43% on Ag; and the lowest mode of the waves that double the cell, at q = (1/2, 0, 1/2), is 34 cm⁻¹, with 51% of its kinetic energy on Se, 34% on Ag and 12% on Ge. Under 40 cm⁻¹ the fit can be off by tens of cm⁻¹, and can hide a weak instability. A mode can be low because its atoms are heavy, so these shares needn't show which atom is held most loosely.", "At 600 K its phonons are strongly damped. Heat then also shifts their frequencies, which is left out, and can change the value by a third or more.", "A separate calculation of its harmonic spectrum, by frozen waves, found no imaginary mode at its own wavevectors."]}, "run_times": {"this_property": ["Drawing of randomly displaced supercells: 1 s on 4 vCPUs (AMD EPYC).", "r²SCAN+rVV10 single point, 136 runs: from 4 s (35 atoms, 6 k-points) to 31 s (35 atoms, 16 k-points) on 16 vCPUs, summing to 28 min.", "r²SCAN+rVV10 single point, 74 runs: from 19 s (21 atoms, 9 k-points) to 57 s (28 atoms, 9 k-points) on 4 vCPUs (Intel Xeon), summing to 40 min.", "r²SCAN DFPT permittivity and Born charges with their ground state (7 atoms, 5×5×5 k-mesh, further k-points of its own for the field's response): 27 s on 16 vCPUs (Intel Xeon).", "phono3py and FourPhonon, phonon Boltzmann transport with three-phonon scattering and randomly sampled four-phonon processes, after a fit of force constants to given forces (7 atoms, 1,694 three-phonon q-points): 4.3 min on 16 vCPUs (Intel Xeon).", "Together these used 11 vCPU-hours."]}}